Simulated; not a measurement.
{"formula": "Nb5Mo4Ir", "space_group": "P4/mmm", "property": "plasma frequency and Fermi velocity", "method": {"name": "r²SCAN", "program": "The DFT code and BoltzTraP2 26.3.1", "known_error": "In our tests on 28 metals, its plasma frequencies missed the measured ones by 13% in the median and were mostly too high, most of all in the magnets Fe and FeSn, at 1.7 and 2.6 times the measured."}, "notes": ["BoltzTraP2 interpolated the bands from 814 irreducible k-points. The sums over the Fermi surface are at 300 K, without spin–orbit coupling. The plasma frequency is Drude's, unscreened. All electrons are taken to have one mean free path λ, which isn't calculated. Correlations that make electrons heavier are left out."], "values": {"plasma_frequency_eV": 4.85, "rms_fermi_velocity_1e5_m_per_s": 5.33, "resistivity_times_mean_free_path_1e-16_ohm_m2": 12.2, "lowest_plasma_frequency_eV": 4.03, "highest_plasma_frequency_eV": 5.21, "resistivity_times_mean_free_path_along_best_axis_1e-16_ohm_m2": 10.5, "resistivity_times_mean_free_path_along_worst_axis_1e-16_ohm_m2": 17.6}, "structure": {"cell": {"a": 3.224, "c": 15.991}, "sites": [["Nb", "1a", 0, 0, 0], ["Nb", "2g", 0, 0, 0.2017], ["Nb", "2g", 0, 0, 0.3993], ["Mo", "2h", 0.5, 0.5, 0.1003], ["Mo", "2h", 0.5, 0.5, 0.3029], ["Ir", "1d", 0.5, 0.5, 0.5]], "relaxed_in": "r²SCAN", "starting_structure": "a calculated one from the Alexandria database"}, "ground_state": {"method": "r²SCAN", "program": "dft", "energy_above_hull_meV_per_atom": 57, "magnetic_order": "none"}, "notes_on_the_results": {"notes": ["The plasma frequency is 5.21 eV in the ab plane and 4.03 along c, with a root mean square of 4.85. On their own k-mesh, these sums have 0.53 states per eV and atom at the Fermi level.", "The resistivity times λ is 10.5 × 10⁻¹⁶ Ω m² in the ab plane and 17.6 along c, with a harmonic mean of 12.2."]}, "run_times": {"this_property": ["r²SCAN single point with band energies (10 atoms, 288 k-points, bands at 56 k-points): 18 s on 4 vCPUs (AMD EPYC).", "r²SCAN single point with band energies, 6 runs (10 atoms, 288 k-points): from 11 s (bands at 132 k-points) to 21 s (bands at 320 k-points) on 16 vCPUs (AMD EPYC), summing to 1.7 min.", "BoltzTraP2, band interpolation and Boltzmann transport, 4 runs (10 atoms, 12 bands): from 8 s (56 irreducible k-points) to 17 s (814 irreducible k-points) on 4 vCPUs (AMD EPYC), summing to 50 s.", "Together these used 32 vCPU-minutes."]}}